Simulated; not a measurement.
{"reaction": "Pd(triaz)2 → Pd(triaz) + triaz", "what": "Loss of triaz from bis(1,3-diisopropyltriazenido)palladium as a radical, in the gas", "ligands": {"triaz": "1,3-diisopropyltriazenido"}, "about": "Each species is calculated as one uncharged molecule in vacuum, in its lowest form found, whatever its form in a real solid, liquid or vapour. Molecules are chosen to fill series, and some have never been made.", "series": ["Loss of triaz from M(triaz)2 as a radical, in the gas", "Loss of X from PdX2 as a radical, in the gas"], "method": {"program": "The DFT code, in Gaussian basis sets, with all electrons and scalar relativity (X2C).", "structures": "Shapes, conformers and spins were searched with the learned potential OrbMol-v2. The lowest few of each spin were then relaxed in PBE0-D3(BJ), which also gave the harmonic vibrations. That used x2c-TZVPPall on C and H, and the energies' basis on other atoms.", "energies": "Single points on those structures, each with a search for lower electronic states, in x2c-TZVPPall (quadruple zeta from K on) with added diffuse functions, and with no counterpoise correction. Open shells are unrestricted, and so is a singlet where that lowers it. Each species has the spin that is lowest in ωB97M-V, which is the main method. ωB97M(2) is a double hybrid. Its second-order term can fail badly for a partly filled d shell, above all in the first row.", "thermal_terms": "An ideal gas at 1 bar, of rigid rotors with PBE0-D3(BJ)'s unscaled harmonic vibrations. The entropy of modes under about 100 cm⁻¹ is damped by Grimme's formula. Only one conformer counts, so entropies and free energies of floppy molecules are rough. All the methods share these terms, and the spin–orbit shift.", "charges_and_bond_orders": "Intrinsic charges and spin populations come from the DFT code's own form of intrinsic atomic orbitals, and bond orders are Wiberg–Mayer indices in similar orbitals.", "spin_orbit_coupling": "Its shift is that of self-consistent two-component PBE0, in a triple-zeta basis with spin–orbit core potentials on heavy atoms. A light degenerate radical has its first-order lowering instead, and a free F, Cl or Br atom has its hydride's shift plus that lowering (an atom's from the DFT code's built-in PBE atom)."}, "check_against_measurements": "This reaction counts as unchecked, as the check had too few cases like it. On 30 measured transition metals' bond enthalpies (nearly all to F, Cl or methyl, and none of them to Zr or Hf), ωB97M-V is off by a mean of 18 kJ/mol (4.8%), and passes the marks that were set beforehand.", "check_of_the_search": "Of 139 random reactions that were searched again, with 2.5 times the effort and other random starts, 0 of 263 species and 2 of 32 saddles came out over 4 kJ/mol lower. The largest fall in a barrier was 41 kJ/mol (13%). The reaction enthalpies moved by a mean of 0.1 kJ/mol (0.04%). That leaves out 1 whose repeat hadn't ended.", "products_less_reactants": {"enthalpy_at_298_K_kJ_per_mol": {"ωB97M-V": 312.7, "PBE0-D3(BJ)": 306.3, "r²SCAN-D4": 315.6, "ωB97M(2)": 349.0}, "agreement": "The 4 values agree on its sign. They span 43 kJ/mol, or 14% of ωB97M-V's.", "its_parts_kJ_per_mol": {"ωB97M-V electronic energy": 324.2, "spin–orbit shift": -0.3, "PBE0-D3(BJ) zero-point energy": -13.6, "heating to 298 K": 2.5}, "PBE0-D3(BJ)_entropy_at_298_K_J_per_mol_K": 243, "ωB97M-V_Gibbs_energy_at_1_bar_kJ_per_mol": {"298 K": 240, "500 K": 190, "700 K": 140}, "D3(BJ)_dispersion's_part_of_PBE0's_value_kJ_per_mol": 33.8}, "the_broken_bond_in_PBE0-D3(BJ)": {"ligand": "triaz", "binds": "by 2 of its 2 possible donor atoms", "distances_Å": {"Pd–N": [2.015, 2.044]}, "sum_of_those_bonds'_orders": 0.93, "ligand's_intrinsic_charge_e": -0.31, "ligand's_Bader_charge_e": -0.37, "electronic_energy_to_part_the_unrelaxed_fragments_kJ_per_mol": 376, "their_relaxation_afterwards_kJ_per_mol": {"the rest": -18, "the ligand": -39}}, "ceilings_on_the_rate": {"method": "A rough ceiling, as no path was searched: the equilibrium constant, times the rate at which the two products would rejoin if every collision of hard spheres 5 Å across did so, and at most kT/h. A barrier to rejoining, a change of spin or the need to line up makes the real rate lower, perhaps by powers of ten. It's the forward rate alone, in the high-pressure limit, so a small molecule at a reactor's pressure can be far slower, and a surface far faster. The rates aren't checked against measurements, and an error of 10 kJ/mol changes one 8-fold at 300 °C. The methods share their entropies, whose error can be tenfold too, and isn't in the spread.", "200 °C": {"log10_of_the_rate_per_s": {"ωB97M-V": -12.1, "PBE0-D3(BJ)": -11.3, "r²SCAN-D4": -12.4, "ωB97M(2)": -16.1}, "spread_across_methods_in_powers_of_ten": 4.7, "in_ωB97M-V": {"set_by": "the products' parting", "ΔH_kJ_per_mol": 311, "log10_of_the_prefactor_of_exp(−ΔH/RT)_per_s": 22.3}}, "300 °C": {"log10_of_the_rate_per_s": {"ωB97M-V": -6.0, "PBE0-D3(BJ)": -5.5, "r²SCAN-D4": -6.3, "ωB97M(2)": -9.3}, "spread_across_methods_in_powers_of_ten": 3.9, "in_ωB97M-V": {"set_by": "the products' parting", "ΔH_kJ_per_mol": 310, "log10_of_the_prefactor_of_exp(−ΔH/RT)_per_s": 22.2}}, "400 °C": {"log10_of_the_rate_per_s": {"ωB97M-V": -1.8, "PBE0-D3(BJ)": -1.3, "r²SCAN-D4": -2.0, "ωB97M(2)": -4.6}, "spread_across_methods_in_powers_of_ten": 3.3, "in_ωB97M-V": {"set_by": "the products' parting", "ΔH_kJ_per_mol": 309, "log10_of_the_prefactor_of_exp(−ΔH/RT)_per_s": 22.2}}}, "species": [{"species": "Pd(triaz)2", "name": "bis(1,3-diisopropyltriazenido)palladium", "formula": "C12H28N6Pd", "spin": "singlet", "spins_tried": ["singlet", "triplet"], "starts_relaxed": {"by the learned potential": 62, "by DFT, until clearly higher": 4}, "in_PBE0-D3(BJ)": {"bonds_to_the_centre": [{"ligand": "triaz", "count": 2, "binds": "by 2 of its 2 possible donor atoms", "distances_Å": {"Pd–N": [2.012, 2.042]}, "sum_of_those_bonds'_orders": 0.93, "ligand's_intrinsic_charge_e": -0.3}], "angles_degrees": {"N–Pd–N": [61, 117, 121, 178]}, "centre's_charge_e": {"intrinsic": 0.61, "Bader": 0.76}, "dipole_moment_D": 0.16, "highest_filled_level_eV": -5.98, "orbital_gap_eV": 4.93, "zero_point_energy_kJ_per_mol": 1076.6, "entropy_at_298_K_J_per_mol_K": 674, "strongest_harmonic_infrared_bands_[cm⁻¹,km/mol]": [[1332, 125], [1384, 199], [1393, 94], [1407, 399], [3134, 263]], "atoms_Å": "Pd 0.000 0.000 0.000; C -2.373 0.087 -3.186; C -1.651 -1.120 -2.620; C -2.563 -1.981 -1.759; N -0.495 -0.689 -1.858; N 0.540 -1.448 -1.951; N 1.366 -1.048 -1.042; C 2.482 -1.928 -0.736; C 3.175 -2.406 -2.001; C 2.035 -3.086 0.145; H -2.755 0.719 -2.382; H -3.220 -0.226 -3.799; H -1.702 0.689 -3.800; H -1.258 -1.731 -3.440; H -2.893 -1.424 -0.879; H -2.038 -2.873 -1.416; H -3.446 -2.291 -2.321; H 3.181 -1.308 -0.169; H 2.509 -3.031 -2.596; H 3.490 -1.561 -2.615; H 4.057 -2.993 -1.738; H 1.506 -2.721 1.026; H 2.894 -3.674 0.476; H 1.361 -3.740 -0.412; C 2.700 1.781 1.579; C 1.783 1.002 2.511; C 2.455 -0.248 3.047; N 0.559 0.641 1.826; N -0.444 1.435 1.987; N -1.325 1.090 1.111; C -2.430 2.013 0.946; C -3.710 1.242 0.693; C -2.131 3.007 -0.167; H 3.632 2.045 2.085; H 2.218 2.698 1.239; H 2.944 1.181 0.700; H 1.485 1.649 3.344; H 2.730 -0.915 2.227; H 3.365 0.009 3.593; H 1.788 -0.791 3.717; H -2.510 2.557 1.894; H -3.641 0.677 -0.239; H -4.558 1.924 0.610; H -3.907 0.538 1.502; H -1.241 3.592 0.069; H -2.970 3.691 -0.311; H -1.950 2.483 -1.108"}}, {"species": "Pd(triaz)", "name": "(1,3-diisopropyltriazenido)palladium", "formula": "C6H14N3Pd", "spin": "doublet", "⟨S²⟩_in_ωB97M-V": 0.753, "spins_tried": ["doublet", "quartet"], "starts_relaxed": {"by the learned potential": 46, "by DFT, until clearly higher": 3}, "in_PBE0-D3(BJ)": {"bonds_to_the_centre": [{"ligand": "triaz", "count": 1, "binds": "by 2 of its 2 possible donor atoms", "distances_Å": {"Pd–N": [2.113, 2.113]}, "sum_of_those_bonds'_orders": 1.01, "ligand's_intrinsic_charge_e": -0.35}], "angles_degrees": {"N–Pd–N": [60]}, "centre's_charge_e": {"intrinsic": 0.35, "Bader": 0.42}, "centre's_intrinsic_spin_population": 0.71, "dipole_moment_D": 1.65, "highest_filled_level_eV": -5.66, "orbital_gap_eV": 3.53, "zero_point_energy_kJ_per_mol": 533.8, "entropy_at_298_K_J_per_mol_K": 478, "strongest_harmonic_infrared_bands_[cm⁻¹,km/mol]": [[1341, 103], [1403, 159], [1421, 440], [3122, 82], [3134, 96]], "atoms_Å": "Pd 0.000 0.000 0.000; C -0.539 0.370 -3.820; C -0.232 -1.001 -3.238; C 1.196 -1.426 -3.531; N -0.449 -0.999 -1.807; N -1.559 -1.484 -1.389; N -1.677 -1.279 -0.129; C -2.948 -1.621 0.473; C -3.804 -0.374 0.642; C -2.708 -2.317 1.800; H -0.368 0.384 -4.899; H 0.105 1.127 -3.364; H -1.576 0.647 -3.628; H -0.927 -1.734 -3.662; H 1.384 -1.439 -4.606; H 1.900 -0.727 -3.071; H 1.396 -2.420 -3.129; H -3.451 -2.308 -0.217; H -3.292 0.351 1.280; H -4.762 -0.619 1.105; H -3.994 0.097 -0.323; H -3.653 -2.588 2.274; H -2.114 -3.222 1.662; H -2.165 -1.656 2.480"}}, {"species": "triaz", "name": "the neutral radical of the 1,3-diisopropyltriazenido ligand", "formula": "C6H14N3", "smiles": "CC(C)[N]N=NC(C)C", "spin": "doublet", "⟨S²⟩_in_ωB97M-V": 0.764}], "run_times": ["search over shapes, conformers and spins, with the learned potential OrbMol-v2, 3 runs (23 to 47 atoms): 96 to 636 s each on 4 vCPUs (AMD EPYC, Intel Xeon).", "PBE0-D3(BJ) relaxations and vibrations, in the DFT code (47 atoms): 1,319 s on 32 vCPUs (Intel Xeon).", "single points in four functionals, with PBE0's charges and bond orders, in the DFT code (47 atoms): 880 s on 32 vCPUs (Intel Xeon).", "PBE0-D3(BJ) relaxations and vibrations, in the DFT code, 2 runs (23 to 24 atoms): 204 to 2,233 s each on 8 vCPUs (AMD EPYC).", "single points in four functionals, with PBE0's charges and bond orders, in the DFT code, 2 runs (23 to 24 atoms): 75 to 831 s each on 8 vCPUs (AMD EPYC).", "PBE0 single points without and with spin–orbit coupling, in the DFT code (47 atoms): 94 s on 16 vCPUs (Intel Xeon).", "PBE0 single points without and with spin–orbit coupling, in the DFT code, 2 runs (23 to 24 atoms): 44 to 228 s each on 8 vCPUs (AMD EPYC).", "PBE0-D3(BJ) single points of the two unrelaxed fragments, in the DFT code (24 atoms): 44 s on 16 vCPUs (AMD EPYC)."]}